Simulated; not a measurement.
{"formula": "Ba2BiAlO6", "space_group": "R-3m", "property": "orbital make-up of the electronic states", "method": {"name": "r²SCAN, with Löwdin's projections of the states", "program": "our DFT code", "known_error": "In our tests on 61 crystals, our DFT code and VASP agreed within 0.05 eV on a centre and 1 point on a share nine times in ten, but another choice of orbitals often changes a share by 10 to 60% of itself, and typically moves a centre by 0.1 eV, or by 0.3 for an early metal's d and 0.7 for a metal's p."}, "notes": ["Our DFT code projects the states on free atoms' orbitals, made orthogonal by Löwdin's method, and our own script averages over energy, so counts and shares are approximate.", "A shell's centre is the mean energy of the middle 80% of its filled states, over all its element's atoms, and its marks are the means around their 10% and 90% points. Its count includes its share of the bonds, so a formally empty shell has one too.", "What a shell has below the lowest energy that is counted, as in the 2s bands of N, O and F, is left out, so its count can be short.", "Energies are from the valence-band top, and states are counted down to −12 eV, or −17 for Ba 5p and Bi 6s. A shell may have gaps between its marks, so its centre is a mean and needn't be a level. Weight in a distant band can pull a mark far out, and the centre too.", "The shares of the highest filled and the lowest empty state are means over any states that are degenerate with them. Those within 0.3 eV can differ, since a flatter band nearby can outweigh that state.", "The rest of the states lies in shells that aren't named, such as most elements' outer s, or in no orbital, as between the atoms. Most metals' empty p shells aren't projected on, so their neighbours' counts and shares take in part of that weight.", "The empty d shell of Ba is projected on for the shares, and not for the counts.", "The d shell of Ba is wide enough to take in part of the neighbours' states, so its weight in the filled states can be too high.", "These states are calculated without spin–orbit coupling, which would split Ba 5p and Bi 6p.", "The remaining notes are on the crystal's structure and ground state.", "The gap in r²SCAN is typically 20 to 30% too narrow, by our tests."], "structure": {"cell": {"a": 5.834, "c": 28.952}, "sites": [["Ba", "6c", 0, 0, 0.1318], ["Ba", "6c", 0, 0, 0.284], ["Bi", "6c", 0, 0, 0.4074], ["Al", "3a", 0, 0, 0], ["Al", "3b", 0, 0, 0.5], ["O", "18h", 0.1511, 0.8489, 0.4588], ["O", "18h", 0.1567, 0.8433, 0.0385]], "relaxed_in": "r²SCAN", "starting_structure": "a calculated one from the Alexandria database"}, "values": {"filled_shells": {"Ba 5p": {"electrons_per_atom": 5.9, "centre_eV": -10.68, "lower_mark_eV": -10.9, "upper_mark_eV": -9.8}, "Bi 6s": {"electrons_per_atom": 0.9, "centre_eV": -8.92, "lower_mark_eV": -9.6, "upper_mark_eV": -7.6}, "Bi 6p": {"electrons_per_atom": 1.2, "centre_eV": -4.16, "lower_mark_eV": -6.1, "upper_mark_eV": -2.4}, "Al 3p": {"electrons_per_atom": 0.6, "centre_eV": -3.46, "lower_mark_eV": -7.2, "upper_mark_eV": -1.9}, "O 2p": {"electrons_per_atom": 5.2, "centre_eV": -1.9, "lower_mark_eV": -4.8, "upper_mark_eV": -0.5}}, "shares_within_0.3_eV_of_the_valence_band_top_percent": {"O 2p": 97, "Ba 5d": 1, "the rest": 2}, "shares_within_0.3_eV_of_the_conduction_band_bottom_percent": {"O 2p": 43, "Bi 6s": 28, "Bi 6p": 2, "Ba 5d": 1, "the rest": 27}, "shares_of_the_highest_filled_state_percent": {"O 2p": 99, "the rest": 1}, "shares_of_the_lowest_empty_state_percent": {"O 2p": 38, "Bi 6s": 28, "Bi 6p": 2, "the rest": 31}}, "ground_state": {"method": "r²SCAN", "program": "our DFT code", "energy_above_hull_meV_per_atom": 54, "magnetic_order": "none"}, "notes_on_the_results": {"notes": ["The highest energy at which Ba 5p holds most of the states is −10.34 eV, and the next band begins 0.70 eV above that."]}, "run_times": {"this_property": ["Our DFT code, r²SCAN single point with density of states, 2 runs (20 atoms, 5×5×5 k-mesh, 11×11×11 k-mesh for the density of states): 25 to 32 s each on 16 vCPUs (AMD EPYC).", "Of these, the runs added for the analysis of the shells (methods run: r²SCAN) used 8.5 vCPU-minutes.", "Of these, the runs added for the analysis of the band edges (methods run: r²SCAN) used 6.7 vCPU-minutes.", "A calculation may also rest on runs that weren't added for it."]}}